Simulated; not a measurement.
{"formula": "LiErGe", "space_group": "P-62m", "property": "shifts of the vibrations at Γ with pressure", "method": {"name": "harmonic modes at Γ, from force constants by perturbation theory in r²SCAN, in cells with 2% less and more volume, with the shape and atoms relaxed", "program": "Our DFT code, with our own scripts for the modes and their slopes", "known_error": "In our only test on a metal, Sb, the slope was nearly twice the measured one, while in 14 insulators without moments, half of 62 measured slopes, all under 10 cm⁻¹ per GPa, were met within 0.4."}, "notes": ["A Grüneisen parameter is −d ln ν/d ln V, and a slope is that times the frequency over the bulk modulus, both at zero pressure and 0 K.", "In our tests, two codes' Grüneisen parameters differed by up to 0.15 for lines above 170 cm⁻¹, and mostly by up to 0.4 for those from 90 to 150, and none under 90 was compared. For a line near 90 cm⁻¹ that pressure softens fast, they were −5.9 and −4.4.", "In our tests on 20 non-magnetic metals in r²SCAN, 1.5 times the k-points along each axis changed the highest line's Grüneisen parameter by 3% or less in 18, and by 10 and 14% in the other two.", "The k-points can move a metal's low modes far: in our tests a denser mesh raised one by half in one metal, and made a large imaginary one real in another.", "Our tests of these vibrations against measurement had no crystal with a partly filled 4f shell in the core.", "The remaining notes are on the crystal's structure and ground state.", "Er is calculated as trivalent, with its 4f electrons held in the core, so their moment and levels are left out. Its PAW file is pslibrary's, regenerated with an added f projector that was set by agreement with VASP."], "caution": "Some of these results are doubtful; see the notes after them.", "structure": {"cell": {"a": 6.989, "c": 4.195}, "sites": [["Li", "3f", 0.2332, 0, 0], ["Er", "3g", 0.5763, 0, 0.5], ["Ge", "1b", 0, 0, 0.5], ["Ge", "2c", "1/3", "2/3", 0]], "relaxed_in": "r²SCAN", "starting_structure": "a calculated one from the Materials Project"}, "values": {"highest_mode_slope_cm-1_per_GPa": 9.5, "highest_mode_gruneisen_parameter": 1.54, "least_gruneisen_parameter_of_modes_from_50_cm-1": 0.9, "modes": [{"frequency_cm-1": 77, "symmetry": "A1′", "allowed_in": "Raman", "gruneisen_parameter": 1.1, "slope_cm-1_per_GPa": 1.3, "kinetic_energy_and_motion": "Er 100%"}, {"frequency_cm-1": 90, "symmetry": "E″", "allowed_in": "Raman", "gruneisen_parameter": 1.9, "slope_cm-1_per_GPa": 2.6, "kinetic_energy_and_motion": "Er 100%"}, {"frequency_cm-1": 103, "symmetry": "E′", "allowed_in": "Raman and infrared", "gruneisen_parameter": 0.9, "slope_cm-1_per_GPa": 1.4, "kinetic_energy_and_motion": "Er 87%"}, {"frequency_cm-1": 127, "symmetry": "A2″", "allowed_in": "infrared", "gruneisen_parameter": 1.0, "slope_cm-1_per_GPa": 1.9, "kinetic_energy_and_motion": "Ge 90%"}, {"frequency_cm-1": 131, "symmetry": "E′", "allowed_in": "Raman and infrared", "gruneisen_parameter": 1.8, "slope_cm-1_per_GPa": 3.6, "kinetic_energy_and_motion": "Ge 72%, Er 26%"}, {"frequency_cm-1": 144, "symmetry": "A2′", "allowed_in": "neither Raman nor infrared", "gruneisen_parameter": 1.4, "slope_cm-1_per_GPa": 3.1, "kinetic_energy_and_motion": "Er 98%"}, {"frequency_cm-1": 152, "symmetry": "E′", "allowed_in": "Raman and infrared", "gruneisen_parameter": 1.6, "slope_cm-1_per_GPa": 3.8, "kinetic_energy_and_motion": "Ge 83%, Er 17%"}, {"frequency_cm-1": 164, "symmetry": "A2″", "allowed_in": "infrared", "gruneisen_parameter": 2.6, "slope_cm-1_per_GPa": 6.4, "kinetic_energy_and_motion": "Ge 76%, Er 24%"}, {"frequency_cm-1": 165, "symmetry": "A1″", "allowed_in": "neither Raman nor infrared", "gruneisen_parameter": 2.0, "slope_cm-1_per_GPa": 4.9, "kinetic_energy_and_motion": "Ge 100%"}, {"frequency_cm-1": 165, "symmetry": "E′", "allowed_in": "Raman and infrared", "gruneisen_parameter": 1.0, "slope_cm-1_per_GPa": 2.5, "kinetic_energy_and_motion": "Ge 99%"}, {"frequency_cm-1": 321, "symmetry": "A2′", "allowed_in": "neither Raman nor infrared", "gruneisen_parameter": 0.92, "slope_cm-1_per_GPa": 4.5, "kinetic_energy_and_motion": "Li 98%; stretches Li–Ge"}, {"frequency_cm-1": 333, "symmetry": "E′", "allowed_in": "Raman and infrared", "gruneisen_parameter": 1.17, "slope_cm-1_per_GPa": 5.9, "kinetic_energy_and_motion": "Li 95%; stretches Li–Ge"}, {"frequency_cm-1": 376, "symmetry": "E′", "allowed_in": "Raman and infrared", "gruneisen_parameter": 1.29, "slope_cm-1_per_GPa": 7.4, "kinetic_energy_and_motion": "Li 99%; stretches Li–Ge"}, {"frequency_cm-1": 383, "symmetry": "E″", "allowed_in": "Raman", "gruneisen_parameter": 1.16, "slope_cm-1_per_GPa": 6.8, "kinetic_energy_and_motion": "Li 100%; stretches Li–Ge"}, {"frequency_cm-1": 401, "symmetry": "A2″", "allowed_in": "infrared", "gruneisen_parameter": 1.21, "slope_cm-1_per_GPa": 7.4, "kinetic_energy_and_motion": "Li 94%; stretches Li–Ge"}, {"frequency_cm-1": 406, "symmetry": "A1′", "allowed_in": "Raman", "gruneisen_parameter": 1.54, "slope_cm-1_per_GPa": 9.5, "kinetic_energy_and_motion": "Li 100%; stretches Li–Ge"}], "bulk_modulus_GPa": 66, "percent_change_of_axes_for_1_percent_of_volume": {"a": 0.39, "c": 0.22}}, "ground_state": {"method": "r²SCAN", "program": "our DFT code", "energy_above_hull_meV_per_atom": 0, "magnetic_order_without_4f_moments": "none"}, "notes_on_the_results": {"notes": ["If it's really a metal, free electrons largely hide the infrared lines.", "A separate calculation of its harmonic spectrum, by frozen waves, found no imaginary mode at its own wavevectors.", "The remaining notes are on the crystal's structure and ground state.", "Learned potentials relaxed some other structures of this formula and put them higher, and DFT didn't calculate them, so one may still be lower.", "The ground state's bands, in r²SCAN, touch or overlap only slightly, and that functional can close a real gap."]}, "run_times": {"this_property": ["Our DFT code, r²SCAN relaxation in a fixed cell, 5 runs (9 atoms, 588 k-points): from 7 s to 21 s (both of those: 1 step) on 16 vCPUs, summing to 77 s.", "Our DFT code, r²SCAN DFPT Γ-point phonons with their ground state, 3 runs (9 atoms, 588 k-points): 3.2 to 11 min each on 16 vCPUs, summing to 22 min.", "Together these used 6.3 vCPU-hours."]}}